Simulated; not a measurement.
{"formula": "InPO4·H2O", "space_group": "P-1", "property": "lattice thermal conductivity", "of": {"temperature_K": 300}, "method": {"name": "the phonons' Boltzmann equation with three-phonon, four-phonon and isotope scattering, and wave-like tunnelling between branches, on forces from r²SCAN", "program": "The DFT code, phono3py 4.13 and FourPhonon 1.3, with our own scripts for the force constants", "known_error": "In our tests near 300 K, some in PBEsol, crystals that were too anharmonic for this method or had imaginary modes came out at 0.3 to 4 times the measured value."}, "notes": ["Wavevectors q are in the reciprocal axes of the conventional cell.", "The remaining notes are on the crystal's structure and ground state.", "The gap in r²SCAN is typically 20 to 30% too narrow, by our tests."], "caution": "Some of these results are doubtful; see the notes after them.", "structure": {"cell": {"a": 5.453, "b": 5.531, "c": 6.563, "alpha": 97.44, "beta": 94.6, "gamma": 107.34}, "sites": [["In", "2i", 0.1404, 0.232, 0.2204], ["H", "2i", 0.4072, 0.8532, 0.2537], ["H", "2i", 0.4161, 0.8735, 0.7868], ["P", "2i", 0.2316, 0.3762, 0.7447], ["O", "2i", 0.0839, 0.271, 0.5307], ["O", "2i", 0.1392, 0.1604, 0.8816], ["O", "2i", 0.1714, 0.618, 0.8413], ["O", "2i", 0.4232, 0.0365, 0.2651], ["O", "2i", 0.4733, 0.5645, 0.2507]], "relaxed_in": "r²SCAN", "starting_structure": "a measured one from the Crystallography Open Database"}, "values": {"conductivity_W_per_m_K": null}, "ground_state": {"method": "r²SCAN", "program": "dft", "energy_above_hull_meV_per_atom": 0, "magnetic_order": "none"}, "notes_on_the_results": {"notes": ["The conductivity isn't settled, since the calculation gives its phonons a mean width of 9.4% of their frequencies, which is too wide for the method, whose limit is 8%. That width may be the method's error, since the crystal has stiff bonds, with phonons up to 3434 cm⁻¹, and where such bonds swing, as in a molecular ion, this method can overstate four-phonon scattering. Without four-phonon scattering, whose calculated rates are unsure once they are so high, the mean width would be 2.3%. The fitted force constants give no imaginary phonon.", "The solution itself came to 3.53 W/(m K), as a mean over directions. That and the figures below may be far off, and count as no values. In our tests, crystals that were too anharmonic mostly came out at 0.4 to 0.9 times their measured conductivities, but CuI at 4 times. The force constants were fitted to the forces in 142 randomly displaced supercells, with Born charges found by perturbation theory with r²SCAN.", "By direction, the solution came to 3.15 W/(m K) along a, 4.19 along b and 3.25 along c, and its principal values are 2.92, 3.22 and 4.45. The lowest lies 32° from the normal to a and b.", "The heat capacity is 2.36 MJ/(m³ K). In displacements as large as classical thermal motion's, the cubic forces are 16% of the harmonic ones. The strongest bonds set that figure, which says little of a loosely held atom. Over all the modes, most of which carry little heat, the phonons' widths are on average 9.4% of their frequencies, and would be 2.3% without four-phonon scattering. Four-phonon collisions make 29% of the scattering of those that carry the heat.", "Half of the heat is carried by phonons below 55 cm⁻¹, and nine tenths below 128, in a spectrum that reaches 3434 and whose widest gap runs from 1646 to 3343. Half is carried by free paths of over 30 nm, in modes that hold 0.67% of the heat capacity. Half is carried by phonons that are faster than 3.0 km/s, and half by those that live longer than 7.6 ps. These medians follow whichever modes still carry the heat, so more scattering can raise them.", "By frequency, in steps of 25 cm⁻¹ from zero, the shares of the heat are 9, 34, 29, 13, 4, 2, 2, 1, 0 and 1%, with 4% above 250. By branch, counted from the lowest at each wavevector, the first 6 carry 34, 34, 16, 3, 2 and 1%, and the other 48 together 10%.", "These are the 8 modes with the largest shares of the heat on this mesh of 441 wavevectors, each with its number of equivalent wavevectors, its frequency, speed and lifetime, and their joint share: branch 1 at q = (0, 0, 1/7), ×2, 18 cm⁻¹, 2.7 km/s, 68 ps, 2.8%; branch 2 at q = (1/9, 0, 0), ×2, 27 cm⁻¹, 3.8 km/s, 36 ps, 2.7%; branch 2 at q = (1/9, −1/7, 0), ×2, 34 cm⁻¹, 3.7 km/s, 31 ps, 2.6%; branch 2 at q = (0, 1/7, 0), ×2, 33 cm⁻¹, 3.7 km/s, 27 ps, 2.5%; branch 1 at q = (0, 1/7, 0), ×2, 25 cm⁻¹, 2.8 km/s, 43 ps, 2.3%; branch 1 at q = (1/9, 0, 0), ×2, 19 cm⁻¹, 2.7 km/s, 58 ps, 2.2%; branch 2 at q = (0, 0, 1/7), ×2, 19 cm⁻¹, 2.6 km/s, 50 ps, 1.9%; branch 3 at q = (1/9, 0, 0), ×2, 36 cm⁻¹, 5.2 km/s, 12 ps, 1.6%. The modes nearest Γ also stand for the longer waves that the mesh misses, so their shares, and those of the lowest frequencies, depend on the mesh. The four-phonon rates are sampled at random, so the lifetime and share of a mode that is scattered mostly that way can be far off.", "It would be 46% higher without four-phonon scattering, the same with one isotope of each element, and the same by relaxation times. Tunnelling between modes gives 13% of it, or 0.44 W/(m K), which is left out of the shares of the heat above. Our own correction for the longest sound waves, which phono3py's mesh samples poorly, gives 15% of the conductivity. In grains of 100 nm, whose walls scatter every phonon, it is 2.63 W/(m K), or 75% as much. That includes 0.44 W/(m K) of tunnelling, which was calculated again with the walls' scattering added to the modes' widths. Of the heat in those grains, tunnelling aside, half is carried below 65 cm⁻¹ and nine tenths below 168, and the lowest three branches carry 78%. With tunnelling, the conductivity within such a grain is 2.32 W/(m K) along a, 3.03 along b and 2.51 along c. Tunnelling isn't calculated again for the mean values without four-phonon scattering and with one isotope of each element, but is held at 0.44 W/(m K).", "By the fitted force constants, the lowest optical mode at Γ is 80 cm⁻¹, with 75% of its kinetic energy on In and 18% on O; and the lowest mode of the waves that double the cell, at q = (0, 0, 1/2), is 48 cm⁻¹, with 59% of its kinetic energy on In and 31% on O. A mode can be low because its atoms are heavy, so these shares needn't show which atom is held most loosely.", "At 300 K its phonons are strongly damped. Heat then also shifts their frequencies, which is left out, and can change the value by a third or more. The widths and the four-phonon share may be too high, and the conductivity too low, since the crystal has stiff bonds, with phonons up to 3434 cm⁻¹, and where such bonds swing, as in a molecular ion, this method can overstate four-phonon scattering. Hydrogen's zero-point motion is large, and its effect on the force constants is left out. In our test, r²SCAN gave LiH 1.5 times its measured conductivity, and NaH 3 times a pressed pellet's.", "A separate calculation of its harmonic spectrum, by frozen waves, found no imaginary mode at its own wavevectors."]}, "run_times": {"this_property": ["Drawing of randomly displaced supercells: 3 s on 4 vCPUs (AMD EPYC).", "r²SCAN single point, 108 runs: from 4 s (90 atoms, 4 k-points) to 13 s (90 atoms, 2×2×2 k-mesh) on 16 vCPUs (AMD EPYC), summing to 15 min.", "r²SCAN single point, 38 runs: from 11 s (54 atoms, 6 k-points) to 18 s (54 atoms, 2×2×2 k-mesh) on 4 vCPUs (AMD EPYC), summing to 9.9 min.", "r²SCAN DFPT permittivity and Born charges with their ground state (18 atoms, 60 k-points, further k-points of its own for the field's response): 12 s on 16 vCPUs (AMD EPYC).", "phono3py and FourPhonon, phonon Boltzmann transport with three-phonon scattering and randomly sampled four-phonon processes, after a fit of force constants to given forces (18 atoms, 441 three-phonon q-points): 11 min on 16 vCPUs (AMD EPYC).", "Together these used 7.6 vCPU-hours."]}}